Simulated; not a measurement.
{"formula": "Ba3WO6", "space_group": "Fm-3m", "property": "Raman spectrum", "method": {"name": "harmonic modes at Γ, from force constants, Born charges and Raman tensors by perturbation theory in r²SCAN, with Placzek's formula for a powder's areas at 532 nm and 300 K, off resonance", "program": "The DFT code, with our own scripts for the modes, their symmetries and their areas", "known_error": "In our tests on 40 insulators, half of 110 measured Raman lines were met within 1.4%, and nine in ten within 7%; none of those crystals had an imaginary mode at Γ."}, "notes": ["Strongest means of largest area. Widths aren't calculated, and a narrow line may stand taller.", "Only a few kinds of bond are examined in naming a mode's motion, so it may also stretch others.", "The values leave out spin–orbit coupling.", "The remaining notes are on the crystal's structure and ground state.", "A real form can lie above another if it is made at high pressure or temperature. DFT can also misrank two forms, as r²SCAN puts rutile above anatase, and hcp Co above bcc.", "In a wide-gap oxide of Ti, V, Nb, Ta, Mo or W, the gap in r²SCAN is typically 0 to 15% below the measured edge of absorption, by our tests."], "caution": "Some of these results are doubtful; see the notes after them.", "values": {"lines_allowed_by_symmetry": 4, "strongest_line_cm-1": null, "strongest_line_percent_of_area": null, "strongest_line_efficiency_1e-9_per_cm_per_sr": null, "total_efficiency_1e-9_per_cm_per_sr": null, "lines": [{"frequency_cm-1": 49, "symmetry": "T2g", "area_percent_of_strongest": null, "kinetic_energy_and_motion": "Ba 99%"}, {"frequency_cm-1": 373, "symmetry": "T2g", "area_percent_of_strongest": null, "kinetic_energy_and_motion": "O 99%; bends WO₆ groups"}, {"frequency_cm-1": 601, "symmetry": "Eg", "area_percent_of_strongest": null, "kinetic_energy_and_motion": "O 100%; stretches W–O antisymmetrically"}, {"frequency_cm-1": 850, "symmetry": "A1g", "area_percent_of_strongest": null, "kinetic_energy_and_motion": "O 100%; stretches W–O symmetrically"}], "optical_modes_by_where_symmetry_allows_them": {"Raman": "A1g + Eg + 2T2g", "infrared": "4T1u", "neither Raman nor infrared": "T1g + T2u"}, "mean_electronic_permittivity": 4.18}, "structure": {"cell": {"a": 8.852}, "sites": [["Ba", "4a", 0, 0, 0], ["Ba", "8c", 0.25, 0.25, 0.25], ["W", "4b", 0.5, 0.5, 0.5], ["O", "24e", 0.2831, 0, 0]], "relaxed_in": "r²SCAN", "starting_structure": "a calculated one from the Materials Project"}, "ground_state": {"method": "r²SCAN", "program": "dft", "energy_above_hull_meV_per_atom": 106, "magnetic_order": "none"}, "notes_on_the_results": {"notes": ["Its lines under 50 cm⁻¹ aren't counted among the strongest, in the shares or in the efficiencies. They lie close to the laser's own line, and their areas go nearly as the inverse square of an unsure frequency. As calculated, and in percent of the strongest line above 50 cm⁻¹, the area is 960 at 49 cm⁻¹.", "By the unsettled areas, the line of largest area above 50 cm⁻¹, at 373 cm⁻¹ and of symmetry T2g, has an efficiency of 81.4 × 10⁻⁹ per cm and steradian, and 47% of the area of all the lines above 50 cm⁻¹. Together, they have 172 × 10⁻⁹ per cm and steradian.", "The line at 850 cm⁻¹ is 92% as strong as the strongest, so a small error could make them change places.", "No strongest line or area counts as a value, since the structure is unstable as calculated.", "An imaginary frequency means that in r²SCAN the crystal would distort along that vibration. Moving the atoms along the vibration at 173i cm⁻¹ would lower the space group to I4/m, R-3 or C2/m, or further, depending on how its components are combined.", "An imaginary mode, T1g at 173i cm⁻¹, isn't Raman-active, and so isn't among the lines.", "Its harmonic spectrum, by frozen waves, has a mode of 173i cm⁻¹ at Γ, so the crystal may distort at 0 K, and all of this is for the undistorted structure.", "The remaining notes are on the crystal's structure and ground state.", "The crystal lies 106 meV per atom above another structure of this formula, one built by analogy with a form of Sr₃WO₆, in space group P1."]}, "run_times": {"this_property": ["r²SCAN DFPT Γ-point phonons, permittivity and Born charges with their ground state (10 atoms, 4×4×4 k-mesh, further k-points of its own for the field's response): 34 s on 4 vCPUs (AMD EPYC).", "r²SCAN DFPT Raman tensors and χ⁽²⁾ with their ground state (10 atoms, 3×3×3 k-mesh, 4×4×4 k-mesh for the density and further k-points of its own for the field's response): 25 s on 16 vCPUs (AMD EPYC).", "Together these used 8.9 vCPU-minutes."]}}